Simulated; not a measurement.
{"formula": "TiNb14V", "space_group": "P4/mmm", "property": "magnetic moments under pressure", "method": {"name": "r²SCAN, from cells of slightly less and more volume with the shape and atoms relaxed, at 0 K", "program": "dft", "known_error": "In our tests of r²SCAN on three strongly magnetic metals, the net moment's fall with pressure was within 12% of the measured one in two of them, but three times too small in YFe₂, and in 29 crystals whose d ln m/d ln V was 1 or more, another meta-GGA found no magnetic order in half, and typically differed by a factor of two in the rest."}, "notes": ["The remaining notes are on the crystal's structure and ground state.", "r²SCAN can give a metal moments that are too large, or that the real one lacks, and can choose the wrong order."], "caution": "Some of these results are doubtful; see the notes after them.", "structure": {"cell": {"a": 6.585, "c": 6.555}, "sites": [["Ti", "1a", 0, 0, 0], ["Nb", "1b", 0, 0, 0.5], ["Nb", "1d", 0.5, 0.5, 0.5], ["Nb", "2e", 0, 0.5, 0.5], ["Nb", "2f", 0, 0.5, 0], ["Nb", "8r", 0.252, 0.252, 0.2495], ["V", "1c", 0.5, 0.5, 0]], "relaxed_in": "r²SCAN", "starting_structure": "a calculated one from the Alexandria database"}, "values": {"log_moment_slope_with_log_volume": 2.53, "hydrostatic_bulk_modulus_GPa": 165}, "ground_state": {"method": "r²SCAN", "program": "dft", "energy_above_hull_meV_per_atom": 22, "magnetic_order": "antiferromagnetic"}, "notes_on_the_results": {"notes": ["Those differ slightly, which adds to the error of any difference between the runs, and can by itself fail a check.", "With 2% less and more volume (steps of 0.02 in ln V), and the shape and atoms relaxed, in the same magnetic order, the pressure changes by +3.40 and −3.18 GPa, which is a bulk modulus of 165 GPa. Each 1% of volume changes a by 0.34% and c by 0.32%.", "The integral of the spin density's size, which is 0.23 μB per atom, changes by −5.05% when squeezed and by +5.08% when stretched, so d ln m/d ln V is 2.53."]}, "run_times": {"this_property": ["r²SCAN relaxation in a fixed cell, 4 runs (32 atoms, 192 k-points, spin-polarised): from 80 s (2 steps) to 3.5 min (3 steps) on 16 vCPUs (Intel Xeon), summing to 8.8 min.", "r²SCAN relaxation in a fixed cell (32 atoms, 192 k-points, spin-polarised, 3 steps): 51 min on 16 vCPUs (Intel Xeon).", "Together these used 16 vCPU-hours."]}}